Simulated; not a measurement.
{"material": "amorphous Si₃N₄ on monolayer MoS₂", "family": "amorphous insulators on monolayer channels", "design": {"channel": "MoS2", "host": "Si", "guest": null, "share": 0.3, "nitrogen": 1}, "what": "one periodic stack of amorphous Si₃N₄ and monolayer MoS₂, with two interfaces", "formula": "Mo12H8N88S24Si64", "method": "A stack is periodic, with one perfect trigonal prismatic sheet of 12 formula units between the two faces of a film of the insulator. The film was melted and quenched alone by the learned potential PET-MAD, with every mass set to 25 u, and four hydrogens on each face, which extra anions balance (two H₂O in an oxide). Restraints kept it within 21 Å, the anions apart, and each hydrogen on an anion near its face. That potential, with D3's dispersion, laid the sheet on the film and set the stack's height. Then r²SCAN+rVV10 relaxed its atoms for up to about eight steps at Γ, and r²SCAN at one other k-point lined up the sheet and the film's middle by the potentials at their atoms. The insulator's edges are medians over 4 cells of the glass alone, which PET-MAD quenched and r²SCAN relaxed. They are from PBE0 with 1/ε∞ of exact exchange, in one snapshot of PET-MAD's zero-point and 300 K vibrations. The sheet is cut from the 2H crystal, as r²SCAN+rVV10 relaxes that. Its edges are the free sheet's in HSE06, each moved as spin–orbit coupling moves r²SCAN's. The code is our DFT code, but for the crystal, the spin–orbit shifts and the glass's ε∞, which are VASP's.", "check_against_measurements": {"summary": "This method failed its check, against 20 barriers for holes by photoemission on MoS₂ and WS₂ of one or more layers. A change of insulator was 1.31 eV off (root mean square), where 0.5 was allowed and predicting no change gives 1.28. The values were 1.0 eV off, and the worst, one each of TiO₂ and ZnO, 2.5 eV. Three changes of channel on silica were 0.95 eV off, against 0.57. Six conduction edges by internal photoemission were from 0.4 eV too low to 1.4 eV too high. These figures are from before hydrogen was tethered to the anions in the melt. The channel's gap, which the barrier for electrons subtracts, is unchecked, as are the density, the permittivity and the bonds.", "properties": {}}, "caveats": ["The barriers rest on the dipoles of the film's faces, which the potential and the assumed amount of hydrogen set, and the standard errors leave that out. The potential feels no long-range field, and nothing keeps a film unpolarised. So a stack's barriers are for the film's middle, between faces whose own can differ by 2 eV. An insulator that is grown on a sheet may meet it quite differently, and its screening of the sheet's gap isn't included.", "A stack has a gap if r²SCAN gives it over 0.3 eV at its one k-point. The others are averaged in, and the mean is unsound if they are the majority.", "By our own rule, a cell is partly crystallised if its cations' strongest Bragg peak is over half a perfect crystal's. Glassy ones have 0.15 to 0.4 of it, and some lie between.", "The hybrid's gaps of these glasses can miss those of real films by about 2 eV either way. Silica's is 9.9 eV against a measured 8.9 (Afanas'ev and Stesmans, 2000).", "The quick quench leaves defects in some films, such as molecules of water, or silicon with under four anions."], "this_stack": {"electron_barrier_ev": 1.043, "hole_barrier_ev": 1.523, "r2scan_gap_at_one_k_point_ev": 1.702}, "mean_of_all_stacks": {"electron_barrier_ev": 1.684, "hole_barrier_ev": 0.883, "percent_with_a_gap": 62.5}, "partly_crystallised": false, "strongest_bragg_peak_of_the_cations": 0.242, "closest_pair_across_without_hydrogen": {"atoms": "S–N", "angstrom": 3.01}, "hydrogens_on_no_anion": 0, "oxygens_with_two_or_more_hydrogens": 0, "silicons_with_under_four_anions": 3, "quench_ps": 13.8, "structure_from_learned_potential": {"lattice_angstrom": [[11.0, 0.0, 0.0], [-5.5, 9.526, 0.0], [0.0, 0.0, 27.263]], "sites_fractional": [["Mo", 0.1463, 0.6526, 0.0527], ["S", 0.8167, 0.3216, 0.9978], ["S", 0.8136, 0.32, 0.1105], ["Mo", 0.3128, 0.9855, 0.0528], ["S", 0.9795, 0.6523, 0.9958], ["S", 0.9804, 0.6537, 0.11], ["Mo", 0.1449, 0.1507, 0.0514], ["S", 0.8137, 0.8196, 0.9954], ["S", 0.8125, 0.819, 0.1094], ["Mo", 0.3133, 0.4865, 0.0518], ["S", 0.9789, 0.1531, 0.9953], ["S", 0.9802, 0.1514, 0.1095], ["Mo", 0.4803, 0.8198, 0.0518], ["S", 0.1455, 0.4858, 0.9956], ["S", 0.1484, 0.4873, 0.1098], ["Mo", 0.479, 0.3183, 0.0519], ["S", 0.1466, 0.9845, 0.9951], ["S", 0.1463, 0.9863, 0.1095], ["Mo", 0.646, 0.6521, 0.0522], ["S", 0.3126, 0.3188, 0.9944], ["S", 0.3096, 0.3165, 0.1071], ["Mo", 0.813, 0.9859, 0.0523], ["S", 0.4805, 0.6532, 0.9947], ["S", 0.4798, 0.6539, 0.1086], ["Mo", 0.6465, 0.1524, 0.0533], ["S", 0.3126, 0.8193, 0.9953], ["S", 0.314, 0.8194, 0.1095], ["Mo", 0.8135, 0.4871, 0.0535], ["S", 0.4787, 0.1508, 0.9963], ["S", 0.479, 0.1531, 0.1099], ["Mo", 0.9799, 0.819, 0.0526], ["S", 0.6474, 0.4854, 0.9954], ["S", 0.6444, 0.4851, 0.109], ["Mo", 0.9814, 0.3195, 0.0535], ["S", 0.6473, 0.9873, 0.9953], ["S", 0.6463, 0.9848, 0.1096], ["Si", 0.9674, 0.0856, 0.6385], ["N", 0.1895, 0.3836, 0.3628], ["N", 0.5831, 0.8232, 0.8363], ["N", 0.9126, 0.7429, 0.7541], ["Si", 0.656, 0.4485, 0.329], ["Si", 0.9579, 0.8892, 0.3222], ["N", 0.5356, 0.2529, 0.3303], ["N", 0.1278, 0.8501, 0.6867], ["N", 0.1066, 0.5882, 0.3247], ["N", 0.9322, 0.9086, 0.6344], ["N", 0.6947, 0.4779, 0.3957], ["Si", 0.743, 0.765, 0.6378], ["N", 0.7721, 0.4288, 0.5841], ["N", 0.932, 0.315, 0.5293], ["Si", 0.6003, 0.6825, 0.3265], ["Si", 0.7145, 0.9329, 0.3617], ["N", 0.3111, 0.3155, 0.283], ["N", 0.8412, 0.8939, 0.7927], ["Si", 0.8583, 0.1348, 0.5371], ["Si", 0.1262, 0.1609, 0.5032], ["N", 0.3339, 0.1546, 0.6852], ["Si", 0.653, 0.9695, 0.6099], ["Si", 0.0761, 0.608, 0.4504], ["N", 0.5846, 0.3941, 0.2588], ["N", 0.833, 0.0884, 0.5991], ["N", 0.9091, 0.5639, 0.675], ["Si", 0.2401, 0.4255, 0.4236], ["N", 0.3557, 0.8336, 0.2824], ["Si", 0.0766, 0.8744, 0.6293], ["N", 0.2941, 0.614, 0.8163], ["N", 0.1831, 0.036, 0.403], ["Si", 0.1124, 0.4283, 0.5221], ["Si", 0.543, 0.4466, 0.7986], ["Si", 0.9966, 0.3228, 0.6995], ["Si", 0.3718, 0.4187, 0.5583], ["N", 0.951, 0.0632, 0.509], ["N", 0.9331, 0.1374, 0.6943], ["Si", 0.0051, 0.8873, 0.7937], ["N", 0.2276, 0.0782, 0.498], ["N", 0.8182, 0.2761, 0.6942], ["Si", 0.4182, 0.7846, 0.8272], ["Si", 0.6167, 0.4212, 0.6122], ["Si", 0.6188, 0.551, 0.2263], ["N", 0.6751, 0.737, 0.6979], ["Si", 0.7524, 0.0941, 0.7064], ["Si", 0.7221, 0.3705, 0.8105], ["Si", 0.4656, 0.883, 0.334], ["Si", 0.7592, 0.7468, 0.754], ["N", 0.1815, 0.8002, 0.4425], ["N", 0.1646, 0.2331, 0.4397], ["N", 0.1857, 0.9919, 0.7734], ["N", 0.6527, 0.2131, 0.8993], ["N", 0.8396, 0.5661, 0.3073], ["N", 0.8269, 0.1021, 0.8531], ["Si", 0.7474, 0.9724, 0.8138], ["N", 0.0138, 0.7245, 0.5936], ["Si", 0.2683, 0.9359, 0.4894], ["N", 0.4236, 0.5181, 0.4358], ["Si", 0.5035, 0.6844, 0.5657], ["Si", 0.5252, 0.0325, 0.7775], ["Si", 0.2118, 0.6705, 0.2736], ["Si", 0.5602, 0.1293, 0.3606], ["N", 0.6138, 0.9704, 0.6701], ["Si", 0.4553, 0.3159, 0.7066], ["N", 0.3993, 0.4408, 0.6939], ["N", 0.324, 0.7738, 0.6361], ["Si", 0.285, 0.1665, 0.4416], ["N", 0.1595, 0.5002, 0.4616], ["Si", 0.5283, 0.6606, 0.477], ["N", 0.3268, 0.0756, 0.258], ["Si", 0.0956, 0.6788, 0.55], ["N", 0.1459, 0.5598, 0.5676], ["N", 0.618, 0.413, 0.8471], ["Si", 0.7728, 0.405, 0.6982], ["Si", 0.9642, 0.4693, 0.7815], ["N", 0.5347, 0.7803, 0.3549], ["Si", 0.3423, 0.9058, 0.5918], ["N", 0.8771, 0.3893, 0.8362], ["Si", 0.9766, 0.6176, 0.3485], ["Si", 0.0113, 0.6976, 0.7182], ["N", 0.0942, 0.6434, 0.7604], ["Si", 0.9156, 0.6817, 0.2504], ["N", 0.9497, 0.5257, 0.4054], ["Si", 0.5352, 0.9471, 0.5141], ["N", 0.5556, 0.6329, 0.2667], ["Si", 0.7748, 0.4007, 0.4226], ["N", 0.5107, 0.5577, 0.5309], ["Si", 0.5646, 0.2077, 0.4594], ["N", 0.8029, 0.4498, 0.7586], ["N", 0.8648, 0.0221, 0.4102], ["Si", 0.2631, 0.9949, 0.7184], ["N", 0.7199, 0.6085, 0.6165], ["N", 0.3912, 0.9177, 0.8189], ["Si", 0.2063, 0.8982, 0.3869], ["Si", 0.0438, 0.0843, 0.3974], ["N", 0.6361, 0.0325, 0.3372], ["Si", 0.151, 0.244, 0.3138], ["N", 0.388, 0.9653, 0.3688], ["Si", 0.2958, 0.1637, 0.6251], ["N", 0.0331, 0.2905, 0.291], ["Si", 0.4363, 0.8518, 0.6897], ["N", 0.7159, 0.354, 0.4843], ["N", 0.3886, 0.6881, 0.7233], ["Si", 0.5251, 0.2179, 0.8638], ["N", 0.4566, 0.2803, 0.4389], ["N", 0.5887, 0.605, 0.7742], ["N", 0.1397, 0.44, 0.6605], ["N", 0.2454, 0.9968, 0.6055], ["N", 0.2041, 0.3292, 0.5319], ["N", 0.4511, 0.4834, 0.1983], ["N", 0.2477, 0.8313, 0.5384], ["N", 0.6657, 0.2167, 0.4098], ["Si", 0.5023, 0.6131, 0.719], ["N", 0.466, 0.3059, 0.7662], ["N", 0.7784, 0.8313, 0.3346], ["N", 0.1612, 0.2086, 0.6303], ["N", 0.2588, 0.5428, 0.2684], ["Si", 0.7728, 0.2133, 0.858], ["N", 0.115, 0.7397, 0.2438], ["N", 0.4105, 0.9706, 0.7249], ["N", 0.6736, 0.0179, 0.7625], ["N", 0.072, 0.4099, 0.7546], ["N", 0.4323, 0.3225, 0.594], ["N", 0.4698, 0.7613, 0.5152], ["N", 0.614, 0.1881, 0.8118], ["Si", 0.2633, 0.3897, 0.6516], ["N", 0.9809, 0.5799, 0.5051], ["Si", 0.2336, 0.5879, 0.6208], ["N", 0.4551, 0.0346, 0.4829], ["Si", 0.7943, 0.9505, 0.4683], ["Si", 0.1358, 0.4526, 0.3166], ["Si", 0.3823, 0.494, 0.2551], ["Si", 0.2595, 0.9085, 0.2597], ["Si", 0.8656, 0.5869, 0.6164], ["N", 0.5405, 0.5132, 0.347], ["Si", 0.2195, 0.5895, 0.757], ["Si", 0.5296, 0.4527, 0.4071], ["N", 0.7863, 0.6209, 0.209], ["N", 0.7113, 0.0302, 0.5017], ["N", 0.9633, 0.8556, 0.2621], ["N", 0.6122, 0.3652, 0.673], ["Si", 0.4229, 0.2396, 0.2809], ["N", 0.3565, 0.5333, 0.6048], ["N", 0.6354, 0.8032, 0.6015], ["N", 0.3553, 0.1248, 0.8668], ["N", 0.6898, 0.779, 0.4599], ["Si", 0.2548, 0.9888, 0.8319], ["N", 0.522, 0.983, 0.5765], ["N", 0.0486, 0.0738, 0.3343], ["N", 0.0523, 0.8042, 0.3508], ["Si", 0.8407, 0.412, 0.5279], ["N", 0.0793, 0.8783, 0.8487], ["H", 0.408, 0.3895, 0.1811], ["H", 0.9028, 0.8809, 0.2413], ["H", 0.0061, 0.2792, 0.2552], ["H", 0.6516, 0.3627, 0.2461], ["H", 0.0388, 0.859, 0.8829], ["H", 0.6753, 0.2441, 0.9345], ["H", 0.2307, 0.5518, 0.8437], ["H", 0.5916, 0.7362, 0.8413]]}, "structure_after_r2scan": {"lattice_angstrom": [[11.0, 0.0, 0.0], [-5.5, 9.526, 0.0], [0.0, 0.0, 27.263]], "sites_fractional": [["Mo", 0.1355, 0.6579, 0.0524], ["S", 0.8066, 0.3276, 0.9976], ["S", 0.803, 0.325, 0.1107], ["Mo", 0.3015, 0.9908, 0.0522], ["S", 0.9686, 0.6575, 0.9953], ["S", 0.97, 0.6589, 0.1103], ["Mo", 0.1337, 0.1557, 0.0511], ["S", 0.8022, 0.8246, 0.9949], ["S", 0.8013, 0.8241, 0.1096], ["Mo", 0.3027, 0.4919, 0.0518], ["S", 0.9676, 0.1582, 0.9948], ["S", 0.9692, 0.1559, 0.1097], ["Mo", 0.4691, 0.8252, 0.0517], ["S", 0.1351, 0.491, 0.9952], ["S", 0.138, 0.4926, 0.1101], ["Mo", 0.4683, 0.3242, 0.0517], ["S", 0.1346, 0.989, 0.9944], ["S", 0.1351, 0.9911, 0.1095], ["Mo", 0.635, 0.6579, 0.052], ["S", 0.3017, 0.3243, 0.9941], ["S", 0.2983, 0.3214, 0.1075], ["Mo", 0.8017, 0.9911, 0.0521], ["S", 0.4691, 0.6583, 0.9943], ["S", 0.4687, 0.6589, 0.109], ["Mo", 0.6357, 0.1582, 0.053], ["S", 0.3014, 0.8242, 0.9947], ["S", 0.3029, 0.825, 0.1095], ["Mo", 0.8031, 0.4927, 0.0533], ["S", 0.4683, 0.1572, 0.9955], ["S", 0.4679, 0.1581, 0.1098], ["Mo", 0.9685, 0.824, 0.0525], ["S", 0.6367, 0.4912, 0.9949], ["S", 0.6343, 0.4906, 0.1089], ["Mo", 0.9709, 0.3247, 0.0534], ["S", 0.636, 0.9927, 0.9949], ["S", 0.635, 0.9905, 0.1097], ["Si", 0.9695, 0.0855, 0.6388], ["N", 0.1906, 0.3804, 0.3629], ["N", 0.5852, 0.8216, 0.8368], ["N", 0.9148, 0.7431, 0.7535], ["Si", 0.659, 0.4465, 0.328], ["Si", 0.9602, 0.8865, 0.322], ["N", 0.5385, 0.2506, 0.3299], ["N", 0.1304, 0.8495, 0.6865], ["N", 0.1106, 0.5875, 0.325], ["N", 0.9336, 0.9075, 0.6346], ["N", 0.6968, 0.475, 0.3953], ["Si", 0.7453, 0.7647, 0.6379], ["N", 0.774, 0.429, 0.584], ["N", 0.9342, 0.3146, 0.5296], ["Si", 0.6038, 0.6816, 0.3257], ["Si", 0.7183, 0.9316, 0.3614], ["N", 0.3148, 0.3144, 0.2826], ["N", 0.8433, 0.8924, 0.7932], ["Si", 0.8609, 0.1346, 0.5372], ["Si", 0.129, 0.1606, 0.5031], ["N", 0.3349, 0.1535, 0.6853], ["Si", 0.6554, 0.9692, 0.61], ["Si", 0.0792, 0.6073, 0.4501], ["N", 0.5888, 0.3931, 0.259], ["N", 0.8357, 0.0874, 0.5993], ["N", 0.9117, 0.5634, 0.6752], ["Si", 0.2425, 0.4242, 0.4235], ["N", 0.3596, 0.8337, 0.2821], ["Si", 0.0783, 0.8737, 0.6292], ["N", 0.2954, 0.6129, 0.8169], ["N", 0.1889, 0.0372, 0.4022], ["Si", 0.1147, 0.4277, 0.5221], ["Si", 0.544, 0.4449, 0.7992], ["Si", 0.9985, 0.322, 0.7004], ["Si", 0.3734, 0.4181, 0.5584], ["N", 0.9536, 0.0636, 0.5089], ["N", 0.9342, 0.1363, 0.6947], ["Si", 0.007, 0.8852, 0.7938], ["N", 0.2292, 0.077, 0.4978], ["N", 0.82, 0.276, 0.6957], ["Si", 0.4195, 0.7826, 0.8286], ["Si", 0.6188, 0.4209, 0.6126], ["Si", 0.6223, 0.5492, 0.2259], ["N", 0.6769, 0.7365, 0.6981], ["Si", 0.754, 0.0932, 0.7071], ["Si", 0.724, 0.3697, 0.8109], ["Si", 0.4695, 0.8821, 0.3337], ["Si", 0.761, 0.746, 0.7541], ["N", 0.1837, 0.7996, 0.4422], ["N", 0.1674, 0.2321, 0.4398], ["N", 0.187, 0.9892, 0.7735], ["N", 0.6523, 0.2073, 0.8991], ["N", 0.8431, 0.5646, 0.3071], ["N", 0.8289, 0.0995, 0.854], ["Si", 0.7491, 0.9704, 0.8147], ["N", 0.0164, 0.7238, 0.5936], ["Si", 0.2702, 0.9351, 0.4891], ["N", 0.4268, 0.5177, 0.4359], ["Si", 0.5051, 0.6835, 0.5661], ["Si", 0.5267, 0.0305, 0.7776], ["Si", 0.2159, 0.6703, 0.2737], ["Si", 0.564, 0.1282, 0.3602], ["N", 0.6161, 0.9701, 0.6704], ["Si", 0.457, 0.3152, 0.7068], ["N", 0.4017, 0.4406, 0.6939], ["N", 0.3263, 0.7731, 0.6362], ["Si", 0.2882, 0.1663, 0.4414], ["N", 0.1617, 0.4988, 0.4617], ["Si", 0.5308, 0.6595, 0.4772], ["N", 0.3307, 0.0757, 0.2564], ["Si", 0.0982, 0.6782, 0.5498], ["N", 0.1486, 0.5593, 0.5675], ["N", 0.6178, 0.4093, 0.8476], ["Si", 0.775, 0.4056, 0.6989], ["Si", 0.9662, 0.4689, 0.782], ["N", 0.5382, 0.779, 0.3543], ["Si", 0.3444, 0.9054, 0.5919], ["N", 0.8781, 0.385, 0.8359], ["Si", 0.9799, 0.6171, 0.3483], ["Si", 0.0143, 0.6973, 0.7183], ["N", 0.0968, 0.6432, 0.7603], ["Si", 0.9194, 0.6799, 0.25], ["N", 0.9521, 0.5251, 0.4053], ["Si", 0.537, 0.9464, 0.5143], ["N", 0.5593, 0.6322, 0.2659], ["Si", 0.7778, 0.3987, 0.4221], ["N", 0.5126, 0.5569, 0.5312], ["Si", 0.5668, 0.2071, 0.4592], ["N", 0.8055, 0.4518, 0.7593], ["N", 0.8674, 0.0209, 0.4101], ["Si", 0.2648, 0.9942, 0.7183], ["N", 0.7224, 0.6079, 0.6171], ["N", 0.392, 0.9154, 0.8189], ["Si", 0.2101, 0.8981, 0.3863], ["Si", 0.0471, 0.0835, 0.3973], ["N", 0.6402, 0.0315, 0.3374], ["Si", 0.1542, 0.2417, 0.3133], ["N", 0.3919, 0.9638, 0.3687], ["Si", 0.2974, 0.163, 0.6253], ["N", 0.037, 0.2891, 0.2904], ["Si", 0.4386, 0.8508, 0.6898], ["N", 0.7191, 0.3527, 0.4841], ["N", 0.3899, 0.6865, 0.7234], ["Si", 0.526, 0.2153, 0.8638], ["N", 0.4595, 0.2808, 0.4391], ["N", 0.5905, 0.6035, 0.7742], ["N", 0.1401, 0.4387, 0.6606], ["N", 0.2467, 0.9964, 0.6053], ["N", 0.2061, 0.3289, 0.5322], ["N", 0.454, 0.4801, 0.198], ["N", 0.2505, 0.831, 0.5385], ["N", 0.6677, 0.2153, 0.4097], ["Si", 0.5045, 0.6126, 0.7192], ["N", 0.4681, 0.305, 0.7664], ["N", 0.7813, 0.8291, 0.3348], ["N", 0.163, 0.2085, 0.6309], ["N", 0.2617, 0.5419, 0.2682], ["Si", 0.7743, 0.2105, 0.8583], ["N", 0.1184, 0.7384, 0.2441], ["N", 0.413, 0.9708, 0.7249], ["N", 0.6749, 0.0154, 0.7631], ["N", 0.0745, 0.4102, 0.7551], ["N", 0.4343, 0.3222, 0.5944], ["N", 0.4724, 0.7605, 0.5154], ["N", 0.6152, 0.1865, 0.8116], ["Si", 0.2645, 0.3893, 0.6521], ["N", 0.9834, 0.5789, 0.505], ["Si", 0.2343, 0.5869, 0.621], ["N", 0.4577, 0.0344, 0.4833], ["Si", 0.7976, 0.9507, 0.4683], ["Si", 0.1389, 0.4511, 0.3164], ["Si", 0.3857, 0.4929, 0.2547], ["Si", 0.2634, 0.9082, 0.2589], ["Si", 0.8684, 0.5866, 0.6165], ["N", 0.5449, 0.5136, 0.3469], ["Si", 0.2221, 0.5898, 0.7578], ["Si", 0.5338, 0.4533, 0.4066], ["N", 0.7898, 0.6186, 0.2086], ["N", 0.7132, 0.028, 0.5024], ["N", 0.9655, 0.8537, 0.2619], ["N", 0.6142, 0.3651, 0.6735], ["Si", 0.4262, 0.2381, 0.2806], ["N", 0.3581, 0.5326, 0.6053], ["N", 0.6371, 0.8026, 0.6018], ["N", 0.3559, 0.1215, 0.8668], ["N", 0.6926, 0.7788, 0.4606], ["Si", 0.2569, 0.9849, 0.832], ["N", 0.5243, 0.9827, 0.5768], ["N", 0.0523, 0.0721, 0.3345], ["N", 0.0549, 0.8032, 0.3509], ["Si", 0.8436, 0.412, 0.5277], ["N", 0.0811, 0.8736, 0.8484], ["H", 0.4102, 0.3849, 0.1818], ["H", 0.9027, 0.8772, 0.2415], ["H", 0.0138, 0.2816, 0.2542], ["H", 0.6556, 0.3613, 0.2461], ["H", 0.04, 0.8511, 0.8825], ["H", 0.6751, 0.2375, 0.9344], ["H", 0.2402, 0.542, 0.8435], ["H", 0.5939, 0.7345, 0.8407]]}, "definitions": "The barrier for holes is the channel's valence edge less the insulator's, and that for electrons is the insulator's conduction edge less the channel's. By our own rule, the glass's valence edge passes over one filled level for every 20 anions, which in oxides usually puts it 0.2 to 0.7 eV under the highest, and with nitrogen can put it further. Its conduction edge passes over up to as many empty levels that are spread over fewer than ten atoms.", "run_times": ["r²SCAN and HSE06 on the channel in our DFT code, 2 runs (3 to 12 atoms): 8 to 30 s each on 16 vCPUs (AMD EPYC, Intel Xeon).", "melt, quench and vibrations of the glass with PET-MAD, 6 runs (133 atoms): 1,193 to 2,616 s each on 4 vCPUs (AMD EPYC, Intel Xeon).", "r²SCAN relaxation of the glass in our DFT code, 4 runs (133 atoms): 79 to 290 s each on 16 vCPUs (AMD EPYC, Intel Xeon).", "levels of the glass in our DFT code, once with HSE06 and twice with dielectric-dependent PBE0, 4 runs (133 atoms): 159 to 554 s each on 16 vCPUs (AMD EPYC).", "r²SCAN relaxation of the glass in our DFT code, with no result, 2 runs: 426 to 489 s each on 16 vCPUs (AMD EPYC, Intel Xeon).", "melt and quench of the film with PET-MAD, 16 runs (160 atoms): 2,621 to 3,256 s each on 4 vCPUs (AMD EPYC).", "relaxation of the sheet on the film with PET-MAD and D3, 16 runs (196 atoms): 374 to 828 s each on 4 vCPUs (AMD EPYC, Intel Xeon).", "r²SCAN+rVV10 relaxation of the stack in our DFT code, 16 runs (196 atoms): 67 to 146 s each on 16 vCPUs (AMD EPYC)."]}